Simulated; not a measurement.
{"formula": "CaPt2In2", "space_group": "P2_1/m", "property": "optical response and colour of a metal", "method": {"name": "r²SCAN", "program": "dft", "known_error": "In our tests on 21 metals, its reflectance near 633 nm missed the measured one by 4 percentage points in the median, but by 19 to 28 in copper, TiN and AuAl₂, and in an earlier test by 38 in VN."}, "notes": ["The spectrum is that of independent particles, without local fields or spin–orbit coupling. The free electrons' damping isn't calculated, but taken as 0.1 eV. The transitions between bands are smeared by 0.1 eV, and their lifetimes, which would smooth peaks and dips, are left out.", "A reflectance is a flat surface's at normal incidence, and the colour is that of its mirror reflection in daylight. They and ε are means over polarisations. The film is free-standing and has that mean ε, and the sunlight is AM1.5G. The sphere is far smaller than the wavelength, and a value for a range is a mean over photon energy.", "The lowest plasmon is taken as the first energy at which ε₁ rises through zero with an ε₂ under 2, or under 5 if that zero is sharp. The strongest peak of energy loss can lie far higher. Over 8 eV ε₁ often grazes zero, so the plasmon can be many eV wide, and another zero could have counted. Its energy hasn't been tested against measurement."], "structure": {"cell": {"a": 5.041, "b": 4.615, "c": 9.84, "beta": 100.71}, "sites": [["Ca", "2e", 0.224, 0.25, 0.2651], ["Pt", "2e", 0.1654, 0.25, 0.8781], ["Pt", "2e", 0.6637, 0.25, 0.5091], ["In", "2e", 0.1987, 0.25, 0.6137], ["In", "2e", 0.7052, 0.25, 0.9802]], "relaxed_in": "r²SCAN", "starting_structure": "a calculated one from the Alexandria database"}, "values": {"unscreened_plasma_energy_of_free_electrons_eV": 4.57, "least_unscreened_plasma_energy_over_polarisations_eV": 3.01, "polarisation_of_plasmon_and_onset": "in the direction in which the crystal conducts best", "lowest_plasmon_eV": 11.03, "interband_onset_eV": null, "reflectance_percent": {"450 nm": 55, "550 nm": 60, "633 nm": 62, "650 nm": 63}, "permittivity_at_633_nm": {"ε1": -8.2, "ε2": 17}, "interband_ε2": {"0.5 eV": 59, "0.75 eV": 45, "1 eV": 35, "1.25 eV": 27, "1.5 eV": 21, "2 eV": 16, "3 eV": 8.4, "5 eV": 4.9}, "plasmonic_quality_−ε1/ε2_at_633_nm": 0.49, "colour_CIELAB": {"L*": 82, "a*": 1, "b*": 5, "C*": 5}, "sunlight_absorbed_by_an_opaque_piece_percent": 36, "daylight_through_a_10_nm_film_percent": 30, "width_of_hyperbolic_range_eV": 0.0, "absorption_of_a_small_sphere_in_water_um2_per_um3": {"400 to 700 nm": 22, "700 to 1350 nm": 5.2}, "mean_interband_ε2_from_800_to_2500_nm": 36}, "ground_state": {"method": "r²SCAN", "program": "dft", "energy_above_hull_meV_per_atom": 48, "magnetic_order": "none"}, "notes_on_the_results": {"notes": ["The free electrons' plasma energy is 4.57 eV (5.3 at 7° from a, 5.0 along b and 3.0 nearly perpendicular to the ab plane). The plasmon is given for light polarised in the direction in which the crystal conducts best. With the transitions between bands, the lowest plasmon lies at 11.03 eV, where that polarisation's ε₁ rises through zero and ε₂, with the free electrons' part, is 1.3.", "For light polarised in the direction in which the crystal conducts best, the ε₂ of the transitions between bands is already over 1 at 0.3 eV, the lowest energy that is looked at, so no onset is given. A clear window, in which it stays under 1 just above the plasmon, is looked for only where the plasmon lies under 5 eV.", "At 633 nm, by axis, ε is −13 + 16i at 19° from a, −5.8 + 17i at 30° from c and −5.7 + 17i along b. Depending on the polarisation, the reflectance runs from 58 to 69%, a contrast of 10 points by the unrounded values.", "The absorption of a small sphere of it in water has no strong, clear peak between 0.5 and 5 eV, but rises to 87 μm² per μm³ by 5 eV. The sphere's plasmon needs ε₁ near −3.5 and a small ε₂.", "From 4.82 eV to 5.81 eV, ε₁ is negative for one polarisation and positive for another, and that is the widest of several such stretches. But to count as hyperbolic it has to be larger in size than ε₂ in both, and no such range is 0.05 eV wide. Within that stretch it comes nearest at 5.44 eV, where ε is −1.7 + 3.7i at 20° from a and 0.85 + 5.0i at 30° from c."]}, "run_times": {"this_property": ["r²SCAN single point with independent-particle optics (10 atoms, 270 k-points, 135-point k-mesh for the optics, 168 bands, k·p interpolation between the k-points): 48 s on 16 vCPUs (AMD EPYC)."]}}